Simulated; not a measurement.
{"step": "Rh(CH2CHCH2)3* → Rh(CH2CHCH2)2* + CH2CHCH2*", "covered_by": "O*, 14 in the cell, or 7.9 a nm²", "face": "Rh(211)", "about": "Part of a network of reactions for the thermal atomic layer deposition of Rh on itself. The slab was cut from the crystal at rev-vdW-DF2's lattice (a = 3.811 Å), and is 8.4 Å thick, with its lowest 50% of atoms held. It has (111) terraces three atoms wide, between (100) steps. In rev-vdW-DF2's tests of this slab with Cl, CO and an adatom, a finer k-mesh than the energies' moved an energy of adsorption by up to 0.02 eV (1.3%), a wider cell (where the site was the same) by 0.006 eV (0.4%), and more held layers by 0.03 eV (1.7%), where the percentages are of those energies' mean size. The clean slab has no moment in rev-vdW-DF2, but r²SCAN+rVV10 has a magnetic state that is 2 meV an atom lower, which isn't used.", "method": "Plane-wave PAW DFT in our DFT code. rev-vdW-DF2 made the structures and vibrations, from starts that learned potentials proposed, and r²SCAN+rVV10, optB88-vdW and RPBE are single points on those structures. optB88-vdW is close kin to rev-vdW-DF2, so their agreement shows little. RPBE has no dispersion, so it binds large fragments too weakly, to the slab and to each other. A star marks what is adsorbed. Energies are electronic, with no zero-point energy unless they say so. PET-MAD ran with D3 dispersion. The slab is Rh120, with its lowest 60 atoms held, in a cell of 1.78 nm² by 25 Å, with a dipole correction. Its k-mesh is 2×2 shifted for structures and 2×2 shifted for energies, which are extrapolated from a Gaussian smearing of 0.2 eV. Each energy had a search for lower electronic states. rev-vdW-DF2's also tested for a magnet, and the other methods have spin only where it found one. In a bond or a structure the slab's atoms are marked (s) and the layer's (l), and z is from the slab's highest atom under the layer alone. Atoms count as bonded within 1.22 times the sum of their covalent radii plus 0.1 Å, and hollows of different stacking aren't told apart. Wavenumbers are with the slab held still, so by the reduced mass the stretch of a bond to one of its atoms is too low, by up to about half where that atom is much the lighter. The layer is held still too, so the stretch of a heavy atom's bond to one of its light atoms can be several times too low. The layer's copies are spectators, and whatever the equation names is added to them. Every structure has that same count, which stay whole on the slab but are arranged anew, and its energy is taken against the layer alone, as its own search arranged it, which needn't be the lowest way. What is added can squeeze the spectators into the rest of a small cell, which can cost more than on a wide face at this coverage. Only a metal atom that is added, bare or in a complex, may bond to spectators, and not if one of its ligands is their like. Any other bond to one counts as another species, and so as another step. Whether such a layer would form, or last at a process's temperature, isn't tested here. Each reactant and product is at its lowest found, in a cell of its own with the whole layer. But Rh(CH2CHCH2)3* was sought by landing the free molecule, so a lower form may lie behind a barrier. A path may pass through such a form, and the values still count from the given one.", "the_layer_alone_in_rev-vdW-DF2": {"copies_by_their_bonds": {"O to 3 Rh": 13, "O to 2 Rh": 1}}, "search": "The learned potential PET-MAD began 32 scans, tried tops in 64 further arrangements of the spectators, and refined the lowest. DFT tried 2 of its lowest paths, and a lower one may exist. Moves between sites, of the spectators too, are taken to be faster than the step.", "known_errors": ["Against 15 barriers of small molecules on Ru, Rh, Ir and NiAl, derived from measurements (three are those of functionals that match molecular beams, one of them RPBE), the mean absolute error was 0.41 eV (46% of the mean size) in rev-vdW-DF2, 0.50 (55%) in r²SCAN+rVV10, 0.35 (39%) in optB88-vdW and 0.16 (18%) in RPBE. On average rev-vdW-DF2 put the 7 from the gas 0.56 eV (77%) too low, the 5 splittings on the surface 0.29 eV (31%) too low and the 3 recombinations 0.28 eV (22%) too high. In rev-vdW-DF2, 29 differences between them of over 0.2 eV (0.87 on average) were 58% off, and 86% had the right sign. So rev-vdW-DF2 missed our pass mark (0.2 eV and 25%, with differences under 50% off and 85% right in sign). RPBE met it. Trends between faces are barely tested. No measured case had a halogen, a precursor or a large ligand, or was on Mo or a silicide.", "In all 26 whole reactions that were checked against tabulated enthalpies (of metal halides, carbonyls and RuO₄), all four methods put the way from the gaseous precursor to the film too far uphill, by a mean 1.6 to 1.9 eV a molecule (47% to 57% of the mean size). Their spread doesn't show this error, and how it's shared among the steps is unknown.", "That check is of clean faces. Among spectators only two values were checked, water's binding among O on Ru and CO's barrier to burning among O on Rh (with 0.44 of a layer, against the measured 0.5), and the mean absolute error was 0.18 eV (20% of the mean size) in rev-vdW-DF2, 0.33 (37%) in r²SCAN+rVV10, 0.18 (21%) in optB88-vdW and 0.27 (30%) in RPBE. These are too few for a pass.", "A lower arrangement may exist. A fragment that is no step's reactant has seldom had such a start.", "Of 161 random states and tops on covered faces, a search twice as long from another seed found one lower by over 0.1 eV for 29 (18%), by 1.12 eV at most, and only a higher one for 25. It found one for 1 of the 2 that had none.", "In 14 random cases with no spin in the narrower cells, VASP's r²SCAN+rVV10 gave the saddles' heights over their two ends within 0.008 eV of this program's on average (1.0% of their mean size), and 0.04 eV at worst."], "outcome": "The top is a saddle that was converged on DFT's forces, with a negative curvature along its mode. DFT relaxations from its two sides gave the structures before and after it. Those could stop at 0.05 eV/Å, so either may be a shelf and no true minimum.", "top_above_the_reactants_eV": {"covered": {"rev-vdW-DF2": 0.29, "r²SCAN+rVV10": 0.31, "optB88-vdW": 0.26, "RPBE": 0.26, "range": "0.05 eV, 18% of their mean size (0.05 eV without RPBE)"}}, "top_above_the_free_molecule_eV": {"covered": {"rev-vdW-DF2": -1.65, "r²SCAN+rVV10": -2.21, "optB88-vdW": -1.72, "RPBE": 1.09, "range": "3.30 eV, 198% of their mean size (0.56 eV without RPBE)", "signs": "differ, but only by RPBE's"}, "clean": {"rev-vdW-DF2": -4.11, "r²SCAN+rVV10": -4.77, "optB88-vdW": -3.97, "RPBE": -1.38}}, "entrance": "PET-MAD pressed the molecule through the layer onto the slab and lifted it off in several ways, and DFT relaxed only the highest point of the lowest one or two, with the height of its centre held and springs that keep its bonds from stretching far, which can raise it. A point whose layer then moved by over 0.8 Å is passed over, so the easiest way in may be lower. It lay 3.1 Å from the slab, and at -0.37 eV against the free molecule in rev-vdW-DF2. So no clear barrier over the gas was seen, but the potential may hide one further in. The layer moved by up to 0.3 Å in that relaxation, so a point further in may lie higher.", "rates": {"about": "By transition-state theory, at kT/h over the highest in free energy of the top and the two sides, with no tunnelling, diffusion or count of equivalent paths. Where two fragments meet, a constant is per site, and is to be multiplied by both coverages. The adsorbate's atoms vibrate harmonically on a rigid slab, with imaginary modes and those under 50 cm⁻¹ raised to that, which understates the entropy of what is loosely bound. They leave out the layer's own vibrations and the entropy of its arrangements. The products apart have no energy here, so no rise to them is counted.", "°C": [200, 300, 400], "forward": {"rev-vdW-DF2_zero_point_change_to_the_top_eV": -0.04, "rev-vdW-DF2_prefactor_over_the_top_at_300_°C_per_s": "2.4e+13", "log10_rate_constant_per_s": {"rev-vdW-DF2": [10.7, 11.2, 11.6], "r²SCAN+rVV10": [10.5, 11.1, 11.5], "optB88-vdW": [11.0, 11.4, 11.8], "RPBE": [10.9, 11.4, 11.8], "range": [0.5, 0.3, 0.3], "range_without_RPBE": [0.5, 0.3, 0.3]}}, "from_the_gas": {"about": "Of an ideal gas that is trapped at every collision, and then either leaves or takes this step, on 15 sites a nm². It assumes a free way to where the path begins, which may be a ready hole in the layer, so the real chance may be orders of magnitude lower.", "collisions_per_site_and_s_at_10_Pa": [5400.0, 4900.0, 4500.0], "log10_chance_per_collision_if_the_way_in_is_free": {"rev-vdW-DF2": [0.0, 0.0, 0.0], "r²SCAN+rVV10": [0.0, 0.0, 0.0], "optB88-vdW": [0.0, 0.0, 0.0], "RPBE": [-18.1, -15.9, -14.4], "range": [18.1, 15.9, 14.4], "range_without_RPBE": [0.0, 0.0, 0.0]}}}, "in_rev-vdW-DF2": {"apart": {"Rh(CH2CHCH2)3*": "Rh to 4 Rh; C to 1 Rh (×5)"}, "along_the_path": {"before": {"eV_against_the_top_on_the_structures_mesh": -0.28, "parting_Rh1–C15_Å": 2.18, "bonded": "Rh to 4 Rh; C to 1 Rh (×5)"}, "top": {"eV_against_the_top_on_the_structures_mesh": 0.0, "parting_Rh1–C15_Å": 2.73, "bonded": "Rh to 4 Rh; C to 1 Rh (×5)"}, "after": {"eV_against_the_top_on_the_structures_mesh": -0.6, "parting_Rh1–C15_Å": 3.77, "bonded": "Rh to 4 Rh; C to 1 Rh (×6)"}}, "at_the_top": {"bonds_to_the_slab_Å": {"Rh1–Rh(s)": [2.65, 2.69, 2.77, 2.92], "C5–Rh(s)": [2.24], "C7–Rh(s)": [2.18], "C10–Rh(s)": [2.12], "C13–Rh(s)": [2.23], "C23–Rh(s)": [2.1]}, "own_bonds_Å": {"Rh1–C2": 2.09, "C2–C5": 1.47, "C5–C7": 1.42, "C10–C13": 1.43, "C13–C15": 1.42, "Rh1–C18": 2.14, "Rh1–C21": 2.3, "C18–C21": 1.41, "C21–C23": 1.47}, "bader_charge_e": 0.34, "bader_charges_e": {"Rh1": 0.29, "C2": -0.07, "C5": -0.07, "C7": -0.12, "C10": -0.1, "C13": -0.06, "C15": -0.12, "C18": -0.09, "C21": -0.05, "C23": -0.09}, "work_function_eV": {"the_layer_alone": 5.82, "with_it": 5.14}, "wavenumbers_cm-1": "209i 52 71 107 124 131 138 150 172 186 208 223 229 292 305 337 352 365 383 403 412 429 485 551 556 701 708 722 762 778 793 884 902 904 917 937 952 966 973 978 982 1011 1024 1042 1076 1172 1174 1193 1202 1202 1224 1345 1355 1366 1400 1403 1430 1447 1455 1464 2930 2942 2992 3000 3009 3016 3033 3040 3048 3052 3056 3095 3097 3104 3198", "to_the_nearest_spectators_Å": ["H9–O(l) 2.22", "H19–O(l) 2.29", "H6–O(l) 2.36"], "structure_Å": "Rh1 0.00 0.00 0.90; C2 -1.06 1.18 2.26; H3 -1.88 0.57 2.68; H4 -0.33 1.41 3.06; C5 -1.54 2.43 1.68; H6 -0.79 3.16 1.37; C7 -2.85 2.93 1.93; H8 -3.56 2.31 2.50; H9 -2.98 4.01 2.03; C10 4.66 1.12 1.68; H11 5.56 0.53 1.87; H12 4.80 2.20 1.77; C13 3.39 0.53 1.95; H14 3.38 -0.51 2.28; C15 2.16 1.24 2.02; H16 1.43 0.89 2.74; H17 2.15 2.32 1.85; C18 0.50 -1.18 2.61; H19 1.47 -1.65 2.43; H20 0.42 -0.58 3.52; C21 -0.65 -1.82 2.13; H22 -1.62 -1.56 2.58; C23 -0.58 -3.15 1.51; H24 -1.04 -3.90 2.17; H25 0.43 -3.44 1.21; Rh(s) -0.39 -0.29 -1.75; Rh(s) 1.48 1.47 -0.93; Rh(s) 1.96 -1.15 -0.93; Rh(s) -2.34 -0.68 -0.16; Rh(s) -2.89 2.08 -0.08; Rh(s) 3.87 0.62 -0.22; Rh(s) -1.88 -3.35 -0.14; O(l) -3.59 5.93 1.11; O(l) 2.57 -2.34 0.54; O(l) -0.46 5.04 -0.02"}}, "notes": ["Rh(CH2CHCH2)3* is bound differently on the clean face (Rh to 5 Rh; C to 1 Rh (×3); C to 2 Rh (×3); H to 1 Rh (×2)), so the two faces' values are of unlike states.", "On the clean face, the reactants are still whole on both sides of the saddle, so it only changes how they're bound.", "The two faces' tops are bound in unlike ways, so their difference includes a change of path.", "In RPBE the reactant lies above the free molecule at this structure, so barriers and rates from that state mean little there."], "doubts": ["Some of these results are doubtful; see the notes after them."], "notes_on_the_results": {"doubts": ["In rev-vdW-DF2 2 of 4 starts of Rh(CH2CHCH2)3* on the clean face didn't stay as they were. The lowest of those became Rh(CH2CHCH2)2* + CH2CHCH2*, 0.73 eV below the given state, which may be short-lived.", "On PET-MAD 13 of 112 starts of Rh(CH2CHCH2)3* on the clean face broke up, so it may split as it lands. Its state is only the lowest that stayed whole."]}, "run_times": ["a search for a fragment's layers with the learned potential PET-MAD (160 atoms): 5,590 s on 16 vCPUs (Intel Xeon).", "anneals by molecular dynamics, and relaxations with a learned potential, and not DFT (134 atoms): 45 s on one shared H100.", "relaxations with a learned potential, and not DFT (134 atoms): 1 s on one shared H100.", "rev-vdW-DF2 relaxation of a slab in our DFT code, 4 runs (134 atoms): 206 to 1,100 s each on 16 vCPUs (AMD EPYC, Intel Xeon).", "rev-vdW-DF2 single point on a slab in our DFT code, with a search for lower electronic states, 4 runs (134 to 159 atoms): 62 to 1,194 s each on 16 vCPUs (AMD EPYC, Intel Xeon).", "a search for a fragment's poses with the learned potential PET-MAD (145 atoms): 4,305 s on 16 vCPUs (Intel Xeon).", "a search for a step's saddles with the learned potential PET-MAD, 2 runs (145 to 159 atoms): 3,113 to 4,449 s each on 16 vCPUs (AMD EPYC, Intel Xeon).", "a search for a fragment's poses among spectators with the learned potential PET-MAD (159 atoms): 3,311 s on 16 vCPUs (Intel Xeon).", "rev-vdW-DF2 search for a saddle and its ends in our DFT code, with the learned potential PET-MAD choosing the steps (159 atoms): 2,488 s on 16 vCPUs (AMD EPYC).", "r²SCAN+rVV10 single point on a slab in our DFT code, with a search for lower electronic states, 2 runs (134 to 159 atoms): 284 to 736 s each on 16 vCPUs (AMD EPYC, Intel Xeon).", "optB88-vdW single point on a slab in our DFT code, with a search for lower electronic states, 2 runs (134 to 159 atoms): 95 to 163 s each on 16 vCPUs (AMD EPYC, Intel Xeon).", "RPBE single point on a slab in our DFT code, with a search for lower electronic states, 2 runs (134 to 159 atoms): 77 to 96 s each on 16 vCPUs (AMD EPYC).", "rev-vdW-DF2 force constants of an adsorbate by finite differences in our DFT code, 5 runs (159 atoms): 1,410 to 2,944 s each on 16 vCPUs (AMD EPYC, Intel Xeon)."]}